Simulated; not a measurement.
{"formula": "NbPtZn", "space_group": "Immm", "property": "Bader charges", "method": {"name": "r²SCAN, with Bader's analysis of the density", "program": "our DFT code", "known_error": "In our tests on over 100 crystals, our DFT code's and VASP's mean charges of an element differed by 0.01 e in the median, and by about 0.3 e at most, in perchlorates, where our DFT code's match a calculation with all the electrons."}, "notes": ["A Bader charge is not an oxidation state: in a salt it's usually smaller, and in an alloy it also counts how the atoms share the space.", "Our own script averages the atoms' charges, and gives any maximum of the density on a bond between two like atoms of a non-metal or metalloid to those atoms.", "Electrons between the atoms, as in an electride, count as an atom's unless the density has a maximum there.", "The values leave out spin–orbit coupling."], "caution": "The crystal's structure or ground state is in some doubt; see the notes after the results.", "structure": {"cell": {"a": 4.421, "b": 5.286, "c": 7.844}, "sites": [["Nb", "4g", 0, 0.2534, 0], ["Pt", "4i", 0, 0, 0.3282], ["Zn", "4j", 0.5, 0, 0.1629]], "relaxed_in": "r²SCAN", "starting_structure": "a calculated one from the Open Quantum Materials Database"}, "values": {"mean_charges_e": {"Nb": 1.09, "Pt": -1.22, "Zn": 0.14}, "mean_basin_volumes_Å3": {"Nb": 13.8, "Pt": 20.1, "Zn": 12.0}}, "ground_state": {"method": "r²SCAN", "program": "our DFT code", "energy_above_hull_meV_per_atom": 10, "magnetic_order": "none"}, "notes_on_the_results": {"notes": ["The remaining notes are on the crystal's structure and ground state.", "The crystal lies 10 meV per atom above another structure of this formula, one built by analogy with a form of LuPtZn, in space group P6_3/mmc."]}, "run_times": {"this_property": ["Our DFT code, r²SCAN single point with Bader charges (6 atoms, 1,152 k-points): 23 s on 4 vCPUs (AMD EPYC)."]}}